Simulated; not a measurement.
{"property": "XPS core-level shifts at a defect", "host": "rhombohedral LaAlO₃", "formula": "LaAlO3", "space_group": "R-3c", "defect": "Ca on a site of La next to a vacancy of O", "symbol": "Ca_La–v_O(+1)", "charge": 1, "series": ["Core-level shifts of Ca in rhombohedral LaAlO₃", "Core-level shifts of the host's atoms around a guest on a site of La next to a vacancy of O in rhombohedral LaAlO₃"], "method": "Every value is calculated by DFT, and not measured, in the plane-wave PAW program VASP 6.6.1. The cell has 160 sites, on a lattice from r²SCAN in our DFT code, with one mean-value k-point, a cutoff of 410 eV and the PAW files Al_GW, Ca_sv, La and O. The start is the lowest state of this charge in an earlier search of many sites, shapes and spins, in r²SCAN and HSE06. Its relaxation is in the meta-GGA r²SCAN, as a closed shell. That state's bonds, charges and core levels are used to choose at most three atoms, within 5.5 Å of the defect. On that structure, r²SCAN, the screened hybrid HSE06 and the GGA PBEsol give each one's binding energy as the difference of two total energies (ΔSCF), without and with a whole core hole. Its electron leaves the cell, the valence electrons relax, and the atoms and the other core electrons are held. The hole has no spin, and there is no spin–orbit coupling. Such an energy holds a constant of the PAW file, so only its shift is given, from a reference in the same supercell. Our own code aligns each cell with the perfect one by its far atoms' core levels, and takes out the potential of a charged defect's images, as Kumagai and Oba's point charges (Phys. Rev. B 89, 195205) in the crystal's calculated static permittivity. Bader charges are from critic2, with the smooth valence density summed in the whole density's basins, so they can differ from all-electron ones. The warm-ups start from neutral atoms' density, which in a charged cell draws a harmless warning from VASP's mixer (BRMIX).", "definitions": "A positive shift is to a higher binding energy. It's that between two peaks of one sample, with one Fermi level, in the limit of few defects. A defect that moves the Fermi level also moves all the peaks together, which isn't counted. A charged defect's own potential is counted, with no screening by free carriers or by a nearby defect of the other sign. The initial-state part is from the Kohn–Sham core level in the ground state, and the screening part is the rest, which is negative where the electrons screen the hole better than at the reference. The final state is the one that an SCF with a closed shell reached, and there are no satellites, widths or intensities. Few atoms lie beside a dilute defect, so a shift doesn't show that its peak could be seen. A small v is a vacancy.", "lab_check": "This method missed its lab check, whose mark was a mean miss of 25%. On 36 shifts of a host's atom with one or two known bonds changed, r²SCAN's mean miss was 0.63 eV, or 56% of the measured shifts' mean size (59% in HSE06 and 52% in PBEsol). Of the 34 that were measured at 0.3 eV or more, it gave 33 the right sign and 1 almost no shift, but it gave the smaller shift of Si–H in silicon the wrong sign. All are lines of O, C, Si, Ge or As, so no metal's line was checked, and none was measured at a lone defect in a bulk crystal. They are of the same bond at a surface, at an interface or in a film, where its strain, screening and charge differ. Our shift was too large in 13 of the 14 where our defect was charged (mostly O–H), and too small in 15 of the 22 where it was neutral. On 6 shifts between two forms of a guest, mostly in heavily doped or implanted samples, r²SCAN's mean miss was 2.55 eV (89%), with every sign right. Most of that miss is from two shifts in SiO₂ between forms of opposite charge, which it made about 2.5 times too large.", "known_error": "In our tests in r²SCAN, a cell about twice as large moved 35 shifts at 16 charged defects by a mean 0.02 eV (1.5% of their mean size) and at most 0.08, and 12 shifts at 6 neutral ones by a mean 0.04 eV (6%) and at most 0.15, at a deep defect in silicon. A cutoff of 600 eV with harder PAW files for the light elements moved 20 shifts by a mean 0.01 eV (0.7%). Like atoms' core levels in the perfect cells differ by up to 0.04 eV, and mostly by under 0.01, so a shift of under 0.1 eV means little. Searching 61 defects again, with three times the random moves, found a lower state at 7 of their 183 stable charges (4%).", "notes": ["A list of an atom's neighbours stops at twelve or fourteen, and may skip mere contacts, so more atoms can lie within its range of lengths.", "In our tests on a few gas molecules, the frozen core of this PAW file for Al put two Al 2p shifts a mean 0.15 eV (12%) off all-electron ΔSCF's in PySCF."], "lines": [{"line": "Ca 2p", "atom": "Ca1", "which": "the defect's own Ca", "neighbours_in_r²SCAN": "11 O at 2.44 to 2.87 Å and 2 Al at 3.12 to 3.13 Å", "Bader_charge_in_r²SCAN_e": 1.61, "against": "the line of Ca_La(-1) in the same crystal", "shift_eV": {"r²SCAN": 0.21, "HSE06": 0.22, "PBEsol": 0.21}, "agreement_between_methods": "The three methods agree on the sign. They span 0.01 eV, or 5% of their mean size.", "parts_in_r²SCAN_eV": {"initial_state": 0.2, "screening": 0.01}, "alignment_and_images_included_in_r²SCAN_eV": 0.2, "reference_sites_in_r²SCAN": [{"neighbours": "12 O at 2.50 to 2.88 Å", "Bader_charge_e": 1.62}]}, {"line": "O 1s", "atom": "O7", "which": "the O whose bonds the defect changes most, or one of several such, which is on or near a site of its own, 2.5 Å from the nearest part of the defect", "neighbours_in_r²SCAN": "2 Al at 1.85 to 1.95 Å, 3 La at 2.63 to 2.82 Å and 1 Ca at 2.65 Å", "Bader_charge_in_r²SCAN_e": -1.58, "against": "the line of O in the perfect crystal", "shift_eV": {"r²SCAN": 0.24, "HSE06": 0.23, "PBEsol": 0.21}, "agreement_between_methods": "The three methods agree on the sign. They span 0.03 eV, or 13% of their mean size.", "parts_in_r²SCAN_eV": {"initial_state": 0.29, "screening": -0.05}, "alignment_and_images_included_in_r²SCAN_eV": -0.05, "reference_sites_in_r²SCAN": [{"neighbours": "2 Al at 1.90 Å and 4 La at 2.52 to 2.85 Å", "Bader_charge_e": -1.55}]}, {"line": "Al 2p", "atom": "Al2", "which": "the Al whose bonds the defect changes most, or one of several such, which is on or near a site of its own, 2.1 Å from the nearest part of the defect", "neighbours_in_r²SCAN": "5 O at 1.77 to 1.87 Å", "Bader_charge_in_r²SCAN_e": 2.48, "against": "the line of Al in the perfect crystal", "shift_eV": {"r²SCAN": 0.16, "HSE06": 0.2, "PBEsol": 0.17}, "agreement_between_methods": "The three methods agree on the sign. They span 0.04 eV, or 23% of their mean size.", "parts_in_r²SCAN_eV": {"initial_state": 0.17, "screening": -0.01}, "alignment_and_images_included_in_r²SCAN_eV": -0.05, "reference_sites_in_r²SCAN": [{"neighbours": "6 O at 1.90 Å", "Bader_charge_e": 2.52}]}], "structure_in_r²SCAN": {"shape": "One Ca lies on a 12-fold site of La, with 11 O at 2.44 to 2.87 Å and 1 Al at 3.12 Å. A 6-fold site of O is empty, 2.69 Å from the Ca.", "largest_force_eV_per_Å": 0.03, "triplet_above_the_closed_shell_at_this_structure_and_k_point_eV": 3.77, "nearest_and_most_shifted_atoms": {"columns": "atom, x, y and z (Å from the defect's middle), Bader charge (e), and initial-state shift (eV; Al 2p, Ca 2p and O 1s) from its own site in the perfect crystal, or for one of the defect's own atoms from its reference", "rows": ["Ca1 0.674 -1.165 0.001 +1.61 +0.20", "Al2 -2.224 0.469 1.188 +2.48 +0.17", "Al3 0.705 2.160 -1.190 +2.48 +0.17", "O4 -0.669 -3.208 -0.010 -1.57 -0.06", "O5 3.118 -1.022 0.006 -1.57 -0.05", "O6 0.628 0.517 -2.042 -1.58 +0.29", "O7 -0.769 -0.289 2.049 -1.58 +0.29", "O8 -0.879 2.641 -2.060 -1.56 +0.35", "O9 -1.850 2.079 2.062 -1.56 +0.35", "O10 -3.219 1.447 -0.050 -1.56 +0.35", "O11 0.360 3.513 0.047 -1.56 +0.35", "O12 -2.186 -0.928 -0.038 -1.57 +0.29", "O13 1.902 1.432 0.033 -1.57 +0.29", "O14 1.845 -1.931 -2.179 -1.56 -0.01", "O15 0.744 -2.567 2.184 -1.56 +0.00", "O16 2.019 -3.492 0.005 -1.56 +0.04", "O17 -3.554 -0.104 2.213 -1.58 +0.41", "O18 1.862 3.022 -2.221 -1.58 +0.41"]}, "references": {"Ca_La(-1)": "One Ca lies on a 12-fold site of La, with 12 O at 2.50 to 2.88 Å."}, "primitive_cell_Å": ["-2.6844 1.5498 4.3704", "-2.6844 -1.5498 -4.3704", "0.0000 -3.0997 4.3704"], "supercell_matrix": [[-1, 1, -1], [-1, 1, 3], [3, 1, -1]], "nearest_image_Å": 13.1}, "run_times": ["r²SCAN relaxation in VASP, with core levels and a triplet's single point, 2 runs (159 to 160 atoms): 1,234 to 1,497 s each on 16 vCPUs (AMD EPYC).", "r²SCAN relaxation of the perfect cell in VASP, with core levels (160 atoms): 335 s on 16 vCPUs (Intel Xeon).", "r²SCAN single point in VASP, and its Bader charges in critic2, 3 runs (159 to 160 atoms): 338 to 428 s each on 16 vCPUs (AMD EPYC, Intel Xeon).", "r²SCAN single points without a core hole and with each, in VASP, from a semilocal warm-up, 4 runs (159 to 160 atoms): 584 to 2,771 s each on 16 vCPUs (AMD EPYC, Intel Xeon).", "HSE06 single point without a core hole, in VASP, from a semilocal warm-up, 3 runs (159 to 160 atoms): 1,939 to 2,107 s each on 16 vCPUs (AMD EPYC, Intel Xeon).", "HSE06 single point with a core hole, in VASP, from a semilocal warm-up, 6 runs (159 to 160 atoms): 1,308 to 2,889 s each on 16 vCPUs (AMD EPYC, Intel Xeon).", "PBEsol single points without a core hole and with each, in VASP, from a semilocal warm-up, 4 runs (159 to 160 atoms): 307 to 601 s each on 16 vCPUs (AMD EPYC, Intel Xeon).", "PBEsol single point without a core hole, in VASP, from a semilocal warm-up (160 atoms): 353 s on 16 vCPUs (AMD EPYC)."]}